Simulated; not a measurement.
{"material": "amorphous SiO₂/largely crystalline HfO₂ with an oxide layer of Sc, at 10.9×10¹⁴ cations/cm²", "family": "thinner and thicker dipole layers between amorphous silica and largely crystalline hafnia", "design": {"dopant": "Sc", "codopant": null, "share": 50, "cations": 12}, "added_cations_1e14_per_cm2": {"Sc": 10.88}, "method": "Learned potentials made this structure. NEP89 quenched the two films, and PET-MAD relaxed them, and then, with every mass set to 25 u, melted the middle of the stack at 5000 K, held it at 3200 K for 4.5 ps, cooled it to 1400 K in 9 ps and then to 100 K, and relaxed it. r²SCAN at 500 eV (PAW, Γ point, dipole correction) then relaxed it for up to 12 steps, towards 0.12 eV/Å. Atoms tagged 0 stayed where the potentials put them, and those tagged 2 moved as one body. The undoped stacks' and crystalline oxides' values were calculated beforehand in the DFT code, with the same PAW files. A threshold shift is the vacuum step of a blank, which is the same stack with a layer of HfO₂, less this stack's. The blank's layer has as many cations as this one. What HSE06 adds to the blank is taken from a blank with eight. No cell was tested for whether bonds still join the silica to the hafnia.", "check_against_measurements": "At this dose the method failed its check. With La, Al and Y, mean shifts from the blank were 0.37 V off, where predicting no shift gives 0.29, though the three came out in the measured order. From the stack with no layer, which wasn't the check's zero, they were 0.20 V off. The measured values were interpolated or scaled from other doses, and the other elements and quantities are unchecked at this one. Measured with Sc alone, in other stacks: −0.05 V for a whole film of its oxide, with fixed charge taken out (Adachi et al., ECS Transactions 11(4), 157, 2007).", "limits": "There is no silicon channel, gate metal or fixed charge, and the layer was put at the interface by hand. The potentials have no explicit long-range electrostatics. PET-MAD's energies favour large dipoles more than r²SCAN's do, so it probably exaggerates differences between layers. The slab's free faces can set its gap. The melt's height is fixed by an assumed volume for each oxide, which the added thickness mostly repeats.", "note": "This is one small glass. Its step scatters from glass to glass by 0.6 to 1.2 V, depending on the layer, so only the mean of many is a prediction. A state's shares are as the DFT code divides it among the atoms, and another division would give other shares.", "zero_of_the_shifts": "The blank only adds HfO₂ to HfO₂, which should shift nothing, yet its vacuum step lies 0.41 ± 0.05 V from that of the stack with no layer, for an unknown cause. So the zero of these shifts is unsure by about that much, and those from the blank were mostly more negative than the measured ones. This layer's mean shift is negative from the blank and positive from the stack with no layer, so the calculation doesn't show which way it moves a threshold.", "threshold_shift_of_all_cells_V": {"mean": -0.152, "standard_error": 0.078, "cells": 127, "mean_from_the_stack_with_no_layer": 0.263}, "r2SCAN": {"vacuum_step_hafnia_less_silica_eV": -0.663, "slab_gap_eV": 4.165, "highest_filled_state_shares": {"O": 0.95, "Si": 0.0, "Hf": 0.02, "Sc": 0.03}, "lowest_empty_state_shares": {"O": 0.38, "Si": 0.06, "Hf": 0.04, "Sc": 0.52}, "threshold_shift_V": -1.08, "largest_force_left_eV_per_angstrom": 0.115, "dopants": {"Sc": {"effective_coordination_number": 4.52, "oxygen_bond_angstrom": 2.046, "share_of_its_oxygens_on_Si": 0.37, "share_of_its_oxygens_on_Hf": 0.57}}, "Si_O_Si_bridges": 42, "oxygens_on_one_Si": 12, "O_O_bonds": 0}, "structure_from_the_learned_potentials": {"cell_angstrom": [10.5, 10.5, 30.0], "elements": "O O O O Si O O Si Si Si O O Si O O O O Si Si O O O O O Si Si O Si O O O O O Si Si Si O Si Si Si Si O O O O O O Si O O O O O O O O O O Si Si Si O O Si O O Si O O O Si O O O O O Hf O O Hf O O O O Hf O O O O O O O Hf O Hf O Hf O O Hf O O Hf Hf Hf Hf O Hf Hf O O Hf O O Hf O O O O O O Hf Hf O Hf O O O O O Hf Hf Hf O O Hf O Hf O O Hf O O O O O O O O Sc O O Sc O Sc Sc Sc Sc O Sc O Sc O Sc O O O O Sc O O Sc Sc O", "tags": "101101000001100010010001011001010111111110001101100101011110111010010001211112222122122111112211122211121112211212122121211121121212222212211222111111111111111111111111111111", "positions_angstrom": [[1.98, 6.447, 10.656], [8.428, 9.501, 7.571], [1.393, 2.539, 9.64], [9.162, 7.401, 12.471], [6.46, 1.243, 6.095], [7.046, 9.376, 12.185], [7.334, 5.438, 5.812], [0.918, 10.482, 6.609], [5.293, 10.36, 8.339], [8.407, 6.592, 6.27], [3.147, 2.494, 6.178], [9.431, 0.928, 16.196], [6.167, 9.109, 10.855], [2.041, 4.934, 6.148], [6.105, 4.55, 8.061], [6.341, 0.931, 7.687], [5.464, 10.319, 9.957], [0.314, 2.493, 8.422], [7.405, 8.448, 8.267], [1.64, 9.748, 10.505], [0.814, 1.424, 7.331], [8.409, 8.034, 5.44], [5.873, 8.886, 7.878], [4.848, 8.245, 11.304], [0.693, 5.272, 7.016], [6.261, 2.278, 10.973], [6.47, 6.302, 12.185], [3.574, 0.929, 6.223], [9.287, 2.164, 8.815], [4.789, 5.061, 10.446], [3.861, 0.274, 7.699], [0.528, 9.973, 13.116], [2.281, 0.068, 5.711], [0.466, 9.445, 9.416], [2.118, 5.646, 12.051], [9.782, 5.915, 12.362], [8.972, 4.903, 13.272], [0.616, 6.495, 9.77], [9.18, 1.469, 10.279], [0.17, 1.98, 16.314], [1.784, 10.22, 12.075], [7.872, 6.982, 7.762], [10.147, 10.115, 5.66], [5.003, 0.852, 5.425], [3.332, 6.517, 12.788], [10.424, 7.956, 9.712], [0.218, 3.897, 7.68], [5.728, 4.949, 11.828], [2.062, 1.346, 12.001], [9.927, 5.966, 6.245], [1.153, 6.205, 8.243], [2.943, 9.293, 12.732], [7.592, 0.254, 5.434], [0.844, 5.879, 13.083], [3.555, 4.084, 8.188], [7.652, 1.425, 10.727], [5.376, 2.815, 17.457], [5.311, 2.637, 9.676], [1.281, 2.58, 11.269], [6.264, 4.364, 6.43], [4.025, 8.074, 12.69], [9.765, 10.434, 10.045], [10.105, 5.599, 10.737], [4.898, 4.13, 9.102], [6.788, 3.748, 11.485], [6.743, 2.852, 5.98], [3.355, 4.049, 6.563], [4.891, 4.422, 13.165], [0.94, 9.397, 7.813], [4.732, 4.597, 5.874], [8.635, 9.6, 5.962], [7.308, 8.432, 9.877], [4.516, 9.51, 22.76], [5.953, 3.994, 20.23], [5.656, 8.823, 19.807], [6.076, 0.86, 20.114], [3.518, 2.117, 16.666], [7.285, 0.764, 24.52], [1.987, 9.509, 22.554], [0.745, 2.511, 24.142], [7.285, 7.767, 24.531], [2.64, 6.346, 15.782], [7.285, 4.26, 24.526], [4.842, 4.265, 24.568], [4.486, 10.32, 19.356], [4.841, 7.759, 24.571], [4.52, 2.513, 22.755], [10.393, 9.242, 19.827], [8.546, 0.787, 20.928], [8.469, 4.174, 20.941], [2.768, 9.248, 18.832], [0.859, 1.074, 20.221], [5.99, 2.511, 24.148], [9.763, 9.51, 22.763], [4.75, 4.462, 18.655], [1.131, 7.104, 18.767], [7.213, 2.491, 20.464], [4.843, 0.763, 24.571], [7.236, 6.02, 22.571], [5.988, 9.51, 24.152], [6.19, 6.065, 18.941], [2.718, 9.069, 15.902], [9.752, 7.894, 18.435], [0.74, 6.011, 24.144], [1.968, 2.76, 20.249], [1.708, 9.588, 20.478], [3.281, 0.621, 20.812], [3.402, 7.761, 23.04], [5.984, 6.012, 24.152], [3.201, 4.324, 20.9], [8.25, 4.02, 16.784], [8.649, 7.763, 23.053], [10.495, 8.891, 16.802], [7.235, 9.512, 22.567], [7.467, 5.853, 20.412], [4.519, 6.013, 22.752], [10.097, 4.265, 24.573], [9.006, 6.0, 19.067], [2.038, 7.764, 24.518], [8.35, 9.811, 18.608], [9.765, 6.015, 22.759], [2.067, 6.01, 20.277], [7.36, 9.575, 20.38], [2.736, 7.789, 20.998], [3.405, 4.262, 23.036], [8.198, 7.747, 20.862], [3.397, 6.006, 18.771], [1.992, 2.514, 22.554], [4.235, 0.409, 17.498], [2.038, 4.258, 24.511], [2.838, 7.608, 17.399], [3.407, 0.761, 23.037], [8.653, 4.263, 23.051], [10.098, 0.763, 24.571], [9.768, 2.515, 22.759], [0.743, 9.509, 24.144], [3.087, 2.949, 18.58], [8.655, 0.762, 23.048], [2.038, 0.759, 24.508], [0.191, 2.434, 17.897], [9.701, 4.279, 18.207], [1.989, 6.018, 22.558], [10.096, 7.759, 24.575], [7.24, 2.517, 22.565], [4.986, 8.197, 14.002], [0.266, 5.247, 16.928], [6.772, 2.858, 14.853], [6.7, 6.166, 15.041], [5.045, 5.252, 16.807], [6.974, 7.559, 13.586], [8.252, 2.355, 18.753], [4.815, 8.079, 17.044], [1.055, 9.811, 15.424], [5.441, 1.582, 12.15], [7.879, 4.499, 14.884], [4.775, 9.806, 15.839], [7.13, 2.144, 16.763], [9.069, 9.335, 12.684], [6.648, 0.135, 16.276], [6.366, 6.808, 17.098], [1.978, 3.991, 11.814], [9.682, 0.815, 19.157], [1.597, 1.153, 16.165], [4.334, 5.484, 15.026], [0.762, 4.313, 19.864], [8.116, 7.736, 17.14], [4.24, 1.139, 15.025], [8.378, 8.984, 14.434], [8.344, 9.618, 16.354], [0.176, 3.157, 15.233], [3.18, 3.75, 15.366], [1.286, 4.839, 15.348], [5.105, 2.46, 13.823], [10.149, 2.224, 11.4]]}, "structure_after_r2SCAN": {"cell_angstrom": [10.5, 10.5, 30.0], "elements": "O O O O Si O O Si Si Si O O Si O O O O Si Si O O O O O Si Si O Si O O O O O Si Si Si O Si Si Si Si O O O O O O Si O O O O O O O O O O Si Si Si O O Si O O Si O O O Si O O O O O Hf O O Hf O O O O Hf O O O O O O O Hf O Hf O Hf O O Hf O O Hf Hf Hf Hf O Hf Hf O O Hf O O Hf O O O O O O Hf Hf O Hf O O O O O Hf Hf Hf O O Hf O Hf O O Hf O O O O O O O O Sc O O Sc O Sc Sc Sc Sc O Sc O Sc O Sc O O O O Sc O O Sc Sc O", "tags": "101101000001100010010001011001010111111110001101100101011110111010010001211112222122122111112211122211121112211212122121211121121212222212211222111111111111111111111111111111", "positions_angstrom": [[1.938, 6.458, 10.625], [8.428, 9.501, 7.571], [1.389, 2.519, 9.635], [9.077, 7.336, 12.268], [6.46, 1.243, 6.095], [6.945, 9.335, 12.155], [7.334, 5.438, 5.812], [0.918, 10.482, 6.609], [5.293, 10.36, 8.339], [8.407, 6.592, 6.27], [3.147, 2.494, 6.178], [9.236, 0.767, 15.984], [6.107, 9.067, 10.815], [2.041, 4.934, 6.148], [6.105, 4.55, 8.061], [6.341, 0.931, 7.687], [5.435, 10.305, 9.945], [0.314, 2.493, 8.422], [7.405, 8.448, 8.267], [1.662, 9.786, 10.409], [0.814, 1.424, 7.331], [8.409, 8.034, 5.44], [5.873, 8.886, 7.878], [4.785, 8.175, 11.179], [0.693, 5.272, 7.016], [6.243, 2.252, 10.92], [6.458, 6.288, 12.056], [3.574, 0.929, 6.223], [9.287, 2.164, 8.815], [4.752, 5.071, 10.405], [3.861, 0.274, 7.699], [0.452, 9.912, 12.925], [2.281, 0.068, 5.711], [0.45, 9.444, 9.396], [2.061, 5.631, 11.996], [9.698, 5.86, 12.23], [8.901, 4.852, 13.141], [0.583, 6.495, 9.737], [9.166, 1.464, 10.27], [-0.038, 1.832, 16.047], [1.766, 10.204, 11.992], [7.872, 6.982, 7.762], [10.147, 10.115, 5.66], [5.003, 0.852, 5.425], [3.27, 6.496, 12.729], [10.402, 7.962, 9.706], [0.218, 3.897, 7.68], [5.712, 4.932, 11.756], [2.055, 1.331, 11.987], [9.927, 5.966, 6.245], [1.153, 6.205, 8.243], [2.915, 9.262, 12.624], [7.592, 0.254, 5.434], [0.748, 5.853, 12.97], [3.555, 4.084, 8.188], [7.636, 1.394, 10.694], [5.123, 2.645, 17.185], [5.307, 2.628, 9.622], [1.261, 2.558, 11.261], [6.264, 4.364, 6.43], [3.979, 8.031, 12.579], [9.738, 10.416, 10.039], [10.069, 5.536, 10.618], [4.898, 4.13, 9.102], [6.766, 3.722, 11.428], [6.743, 2.852, 5.98], [3.355, 4.049, 6.563], [4.813, 4.39, 13.019], [0.94, 9.397, 7.813], [4.732, 4.597, 5.874], [8.635, 9.6, 5.962], [7.312, 8.443, 9.872], [4.257, 9.343, 22.407], [5.718, 3.813, 19.909], [5.422, 8.64, 19.451], [5.823, 0.684, 19.77], [3.278, 1.946, 16.371], [7.026, 0.596, 24.166], [1.728, 9.341, 22.2], [0.486, 2.343, 23.789], [7.026, 7.599, 24.178], [2.39, 6.162, 15.53], [7.026, 4.092, 24.172], [4.583, 4.097, 24.215], [4.242, 10.135, 19.029], [4.583, 7.591, 24.218], [4.262, 2.345, 22.402], [10.139, 9.098, 19.528], [8.297, 0.625, 20.588], [8.228, 3.993, 20.582], [2.504, 9.101, 18.495], [0.617, 0.909, 19.891], [5.731, 2.344, 23.795], [9.505, 9.342, 22.409], [4.478, 4.288, 18.382], [0.854, 6.94, 18.5], [6.967, 2.311, 20.119], [4.584, 0.595, 24.218], [6.977, 5.852, 22.217], [5.73, 9.343, 23.798], [5.876, 5.926, 18.695], [2.466, 8.901, 15.586], [9.477, 7.731, 18.169], [0.481, 5.844, 23.791], [1.703, 2.603, 19.913], [1.458, 9.43, 20.144], [3.041, 0.45, 20.475], [3.143, 7.593, 22.686], [5.726, 5.844, 23.798], [2.977, 4.153, 20.536], [7.991, 3.873, 16.541], [8.39, 7.595, 22.7], [10.289, 8.722, 16.594], [6.976, 9.345, 22.213], [7.208, 5.678, 20.087], [4.26, 5.845, 22.398], [9.838, 4.097, 24.22], [8.724, 5.836, 18.74], [1.779, 7.596, 24.164], [8.108, 9.64, 18.3], [9.506, 5.847, 22.405], [1.825, 5.853, 19.943], [7.101, 9.407, 20.052], [2.525, 7.63, 20.648], [3.146, 4.094, 22.683], [7.963, 7.584, 20.51], [3.121, 5.841, 18.424], [1.733, 2.346, 22.2], [3.99, 0.246, 17.192], [1.78, 4.09, 24.158], [2.554, 7.471, 17.108], [3.148, 0.594, 22.684], [8.394, 4.095, 22.698], [9.839, 0.595, 24.218], [9.509, 2.347, 22.406], [0.485, 9.341, 23.79], [2.807, 2.802, 18.239], [8.396, 0.594, 22.695], [1.779, 0.591, 24.154], [-0.008, 2.306, 17.618], [9.463, 4.12, 17.936], [1.73, 5.85, 22.205], [9.837, 7.592, 24.222], [6.982, 2.349, 22.211], [4.952, 8.168, 13.865], [0.001, 5.093, 16.638], [6.562, 2.72, 14.616], [6.548, 6.038, 14.842], [4.853, 5.073, 16.542], [6.974, 7.479, 13.512], [8.019, 2.158, 18.419], [4.536, 7.902, 16.754], [0.784, 9.644, 15.176], [5.366, 1.532, 12.026], [7.688, 4.349, 14.66], [4.548, 9.639, 15.535], [6.876, 1.985, 16.499], [8.997, 9.269, 12.429], [6.419, -0.033, 15.98], [6.117, 6.667, 16.867], [1.949, 3.974, 11.785], [9.447, 0.638, 18.825], [1.376, 0.994, 15.887], [4.115, 5.367, 14.81], [0.508, 4.161, 19.571], [7.872, 7.596, 16.831], [4.016, 0.974, 14.741], [8.448, 8.895, 14.222], [8.13, 9.492, 16.119], [-0.054, 2.987, 14.948], [2.997, 3.582, 15.042], [1.049, 4.689, 15.079], [4.85, 2.393, 13.654], [10.134, 2.213, 11.389]]}, "run_times": ["melt and quench of 2 cells with the learned potential PET-MAD, 64 runs (174 atoms): 2,165 to 7,647 s each on 4 vCPUs (AMD EPYC, Intel Xeon).", "r²SCAN relaxation, 128 runs (174 atoms): 92 to 1,336 s each on 16 vCPUs (AMD EPYC, Intel Xeon).", "HSE06 single point, 4 runs (174 atoms): 486 to 856 s each on 16 vCPUs (AMD EPYC, Intel Xeon)."]}